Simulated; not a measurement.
{"material": "amorphous SiO₂/largely crystalline HfO₂ with an oxide layer of 75% Po and 25% Ga", "family": "dipole layers between amorphous silica and largely crystalline hafnia", "design": {"dopant": "Po", "codopant": "Ga", "share": 25}, "added_cations_1e14_per_cm2": {"Ga": 1.81, "Po": 5.44}, "method": "Learned potentials made this structure. NEP89 quenched the two films, and PET-MAD relaxed them, and then, with every mass set to 25 u, melted the middle of the stack at 5000 K, held it at 3200 K for 4.5 ps, cooled it to 1400 K in 9 ps and then to 100 K, and relaxed it. r²SCAN at 500 eV (PAW, Γ point, dipole correction) then relaxed it for up to 12 steps, towards 0.12 eV/Å. Atoms tagged 0 stayed where the potentials put them, and those tagged 2 moved as one body. The undoped stacks' and crystalline oxides' values were calculated beforehand in the DFT code, with the same PAW files. A threshold shift is the vacuum step of a blank, which is the same stack with a layer of HfO₂, less this stack's.", "check_against_measurements": "This method missed its check: for six elements, differences between mean shifts were 0.32 V off, where 0.25 was allowed and predicting no change gives 0.44. That supports a large change's direction, and not its size. The other quantities are unchecked. No measured shift was compared for Ga. No measured shift was compared for Po.", "limits": "There is no silicon channel, gate metal or fixed charge, and the layer was put at the interface by hand. The potentials have no explicit long-range electrostatics. PET-MAD's energies favour large dipoles more than r²SCAN's do, so it probably exaggerates differences between layers. The slab's free faces can set its gap. The melt's height is fixed by an assumed volume for each oxide, which the added thickness mostly repeats.", "note": "This is one small glass. Its step scatters from glass to glass by 0.6 to 1.2 V, depending on the layer, so only the mean of many is a prediction. A state's shares are as the DFT code divides it among the atoms, and another division would give other shares.", "zero_of_the_shifts": "The blank only adds HfO₂ to HfO₂, which should shift nothing, yet its vacuum step lies 0.26 ± 0.05 V from that of the stack with no layer, for an unknown cause. So the zero of these shifts is unsure by about that much, and those from the blank were mostly more negative than the measured ones.", "threshold_shift_of_all_cells_V": {"mean": -0.705, "standard_error": 0.066, "cells": 123, "mean_from_the_stack_with_no_layer": -0.446}, "r2SCAN": {"vacuum_step_hafnia_less_silica_eV": 0.841, "slab_gap_eV": 2.155, "highest_filled_state_shares": {"Si": 0.0, "O": 0.95, "Hf": 0.05, "Po": 0.0, "Ga": 0.0}, "lowest_empty_state_shares": {"Si": 0.05, "O": 0.5, "Hf": 0.0, "Po": 0.45, "Ga": 0.0}, "threshold_shift_V": -2.983, "largest_force_left_eV_per_angstrom": 0.592, "dopants": {"Ga": {"effective_coordination_number": 4.28, "oxygen_bond_angstrom": 1.885, "share_of_its_oxygens_on_Si": 0.44, "share_of_its_oxygens_on_Hf": 0.78}, "Po": {"effective_coordination_number": 3.62, "oxygen_bond_angstrom": 2.072, "share_of_its_oxygens_on_Si": 0.55, "share_of_its_oxygens_on_Hf": 0.3}}, "Si_O_Si_bridges": 38, "oxygens_on_one_Si": 20, "O_O_bonds": 0}, "structure_from_the_learned_potentials": {"cell_angstrom": [10.5, 10.5, 29.0], "elements": "Si Si O O O Si O Si Si O O Si O O Si O O O O O O Si O O Si Si Si Si O O O Si O O O O Si O Si O O O O O Si O O O Si O O Si O Si O O Si O O O Si O Si O O O O O Si O Si O Hf O Hf O O O O O O O O O Hf Hf Hf Hf O O O O O O O Hf Hf Hf O O O O O Hf Hf O O O O Hf O Hf O O O Hf O Hf Hf O Hf O O Hf O O O O Hf Hf Hf O Hf O O O O O Hf O Hf O O O Po O O O O Ga O Po O Po O O O O O Po O O Ga O O Po Po", "tags": "11010011101110000100101101000010011000100000001101111100010111110011101111111111112121212122211211222122222122221212212212121221212111212111122211111111111111111111111", "positions_angstrom": [[0.556, 5.173, 12.244], [5.71, 7.483, 9.355], [6.332, 1.3, 5.023], [4.185, 4.747, 14.65], [5.314, 8.679, 8.231], [4.929, 1.329, 5.877], [3.202, 10.068, 12.798], [7.217, 3.86, 10.236], [1.604, 10.212, 12.802], [9.841, 3.925, 6.751], [5.7, 3.158, 10.099], [7.311, 10.342, 13.015], [9.298, 8.077, 10.918], [1.359, 10.039, 5.27], [8.41, 9.022, 7.218], [3.289, 8.158, 5.45], [5.456, 6.79, 6.247], [7.073, 5.277, 10.959], [3.045, 9.826, 7.463], [9.927, 9.384, 6.788], [1.065, 0.471, 14.092], [8.284, 3.799, 7.212], [3.885, 4.431, 11.653], [7.822, 10.169, 11.433], [10.483, 0.13, 5.915], [5.333, 9.782, 17.943], [7.74, 1.018, 5.798], [6.879, 6.454, 6.941], [4.402, 2.863, 5.957], [0.426, 1.409, 6.785], [0.819, 8.827, 12.56], [3.821, 6.833, 6.229], [3.861, 0.31, 5.187], [4.36, 1.825, 12.01], [7.866, 1.24, 13.582], [8.003, 7.577, 6.612], [0.567, 2.962, 7.177], [3.082, 6.84, 7.708], [0.396, 8.058, 11.196], [7.867, 2.301, 6.784], [8.279, 9.181, 8.81], [9.19, 0.723, 5.044], [6.716, 6.516, 8.56], [3.444, 5.372, 5.603], [4.472, 10.071, 8.236], [1.948, 3.514, 6.602], [7.726, 6.678, 15.055], [1.203, 8.78, 9.944], [2.856, 9.693, 5.833], [1.563, 4.984, 13.481], [8.119, 2.822, 11.147], [3.39, 5.78, 8.874], [5.7, 10.389, 13.127], [7.001, 3.167, 16.932], [8.104, 3.951, 8.804], [0.556, 2.949, 8.795], [3.469, 4.04, 6.553], [5.529, 6.775, 13.331], [7.447, 10.14, 6.58], [3.874, 1.394, 14.586], [4.313, 3.065, 10.982], [2.897, 2.683, 10.017], [1.571, 3.678, 9.894], [0.73, 3.863, 11.249], [3.98, 4.497, 8.058], [5.157, 0.792, 7.411], [2.019, 5.179, 9.464], [3.88, 10.412, 9.729], [4.335, 0.7, 13.175], [7.414, 4.981, 6.516], [8.007, 8.935, 10.412], [9.541, 5.139, 12.744], [9.444, 3.812, 18.607], [1.261, 0.699, 11.492], [7.651, 1.255, 19.883], [4.284, 8.594, 18.441], [9.318, 0.228, 19.94], [2.759, 5.566, 19.884], [7.717, 2.491, 18.276], [0.071, 5.812, 16.037], [5.649, 6.216, 18.593], [9.422, 2.717, 20.311], [2.492, 9.622, 23.968], [6.068, 7.903, 20.396], [2.49, 2.938, 22.442], [0.196, 0.05, 16.108], [5.99, 8.187, 22.448], [8.064, 8.75, 15.907], [4.24, 6.784, 21.962], [5.974, 2.465, 20.411], [9.492, 9.619, 23.973], [7.74, 9.306, 22.155], [2.49, 1.562, 23.915], [9.534, 7.636, 20.21], [0.47, 5.137, 18.803], [4.242, 0.273, 23.54], [1.26, 7.384, 16.039], [2.384, 4.013, 18.578], [2.491, 6.813, 23.918], [0.741, 9.306, 22.152], [0.744, 6.785, 21.961], [8.249, 5.107, 19.461], [0.74, 4.056, 22.15], [5.991, 2.939, 22.442], [7.742, 0.272, 23.541], [2.488, 4.371, 23.969], [7.739, 6.786, 21.962], [2.456, 8.117, 20.274], [4.24, 1.535, 21.959], [7.741, 5.522, 23.541], [0.743, 1.534, 21.957], [9.491, 2.938, 22.442], [3.117, 5.521, 17.304], [5.992, 4.367, 23.972], [2.518, 0.317, 19.821], [4.24, 5.522, 23.543], [7.742, 1.534, 21.958], [7.694, 6.935, 19.47], [0.742, 5.522, 23.54], [9.491, 6.809, 23.915], [0.576, 1.22, 19.805], [4.241, 4.056, 22.154], [0.665, 0.087, 18.08], [9.491, 8.188, 22.446], [1.993, 9.408, 16.302], [4.244, 9.309, 22.151], [9.491, 1.558, 23.911], [8.423, 4.044, 16.651], [2.492, 8.189, 22.445], [2.352, 9.448, 18.291], [0.742, 0.273, 23.538], [2.718, 2.85, 16.397], [4.301, 6.978, 19.802], [10.173, 8.554, 15.532], [5.99, 9.616, 23.977], [2.949, 7.089, 14.984], [9.492, 4.369, 23.97], [2.562, 2.828, 20.329], [4.209, 1.585, 19.805], [0.717, 2.7, 18.442], [0.883, 6.782, 19.837], [5.992, 1.556, 23.91], [7.742, 4.056, 22.152], [5.988, 6.808, 23.917], [8.732, 3.02, 13.074], [5.858, 4.289, 16.833], [6.219, 1.933, 16.24], [8.291, 7.246, 17.518], [4.124, 0.361, 17.551], [4.393, 1.972, 16.492], [1.293, 7.689, 18.059], [1.822, 0.231, 9.612], [7.225, 4.258, 13.64], [3.568, 6.027, 13.211], [4.406, 6.628, 9.837], [6.295, 9.204, 16.833], [8.79, 10.473, 16.503], [6.002, 0.11, 19.212], [0.86, 6.538, 11.408], [7.428, 6.243, 12.929], [0.196, 2.139, 15.668], [7.798, 9.121, 13.923], [8.798, 5.856, 16.265], [4.112, 2.869, 18.319], [6.573, 8.15, 10.543], [1.834, 2.644, 14.618], [4.82, 5.969, 16.364]]}, "structure_after_r2SCAN": {"cell_angstrom": [10.5, 10.5, 29.0], "elements": "Si Si O O O Si O Si Si O O Si O O Si O O O O O O Si O O Si Si Si Si O O O Si O O O O Si O Si O O O O O Si O O O Si O O Si O Si O O Si O O O Si O Si O O O O O Si O Si O Hf O Hf O O O O O O O O O Hf Hf Hf Hf O O O O O O O Hf Hf Hf O O O O O Hf Hf O O O O Hf O Hf O O O Hf O Hf Hf O Hf O O Hf O O O O Hf Hf Hf O Hf O O O O O Hf O Hf O O O Po O O O O Ga O Po O Po O O O O O Po O O Ga O O Po Po", "tags": "11010011101110000100101101000010011000100000001101111100010111110011101111111111112121212122211211222122222122221212212212121221212111212111122211111111111111111111111", "positions_angstrom": [[0.557, 5.203, 12.168], [5.721, 7.492, 9.361], [6.332, 1.3, 5.023], [3.983, 4.602, 14.44], [5.314, 8.679, 8.231], [4.929, 1.329, 5.877], [3.263, 10.105, 12.725], [7.217, 3.848, 10.232], [1.663, 10.261, 12.743], [9.841, 3.925, 6.751], [5.737, 3.091, 10.032], [7.386, 10.387, 12.911], [9.329, 8.051, 10.903], [1.359, 10.039, 5.27], [8.41, 9.022, 7.218], [3.289, 8.158, 5.45], [5.456, 6.79, 6.247], [7.005, 5.251, 10.958], [3.045, 9.826, 7.463], [9.927, 9.384, 6.788], [1.12, 0.567, 13.971], [8.284, 3.799, 7.212], [3.794, 4.464, 11.331], [7.923, 10.22, 11.339], [10.483, 0.13, 5.915], [5.618, 9.877, 17.83], [7.74, 1.018, 5.798], [6.879, 6.454, 6.941], [4.402, 2.863, 5.957], [0.426, 1.409, 6.785], [0.887, 8.869, 12.472], [3.821, 6.833, 6.229], [3.861, 0.31, 5.187], [4.328, 1.89, 11.959], [7.896, 1.286, 13.504], [8.003, 7.577, 6.612], [0.567, 2.962, 7.177], [3.082, 6.84, 7.708], [0.443, 8.082, 11.137], [7.867, 2.301, 6.784], [8.279, 9.181, 8.81], [9.19, 0.723, 5.044], [6.716, 6.516, 8.56], [3.444, 5.372, 5.603], [4.472, 10.071, 8.236], [1.948, 3.514, 6.602], [7.918, 6.752, 14.947], [1.2, 8.813, 9.865], [2.856, 9.693, 5.833], [1.513, 5.016, 13.44], [8.16, 2.844, 11.141], [3.388, 5.778, 8.889], [5.773, 10.405, 12.898], [7.265, 3.243, 16.792], [8.104, 3.951, 8.804], [0.556, 2.949, 8.795], [3.469, 4.04, 6.553], [5.558, 6.648, 13.47], [7.447, 10.14, 6.58], [4.09, 1.407, 14.525], [4.306, 3.05, 10.845], [2.89, 2.614, 9.881], [1.603, 3.674, 9.864], [0.784, 3.86, 11.228], [3.98, 4.497, 8.058], [5.157, 0.792, 7.411], [1.971, 5.175, 9.362], [3.868, 10.423, 9.71], [4.414, 0.717, 13.088], [7.414, 4.981, 6.516], [8.049, 8.925, 10.402], [9.514, 5.185, 12.548], [9.731, 3.895, 18.44], [1.32, 0.735, 11.418], [7.95, 1.36, 19.764], [4.555, 8.708, 18.315], [9.614, 0.315, 19.806], [3.06, 5.674, 19.681], [7.984, 2.593, 18.137], [0.246, 5.957, 15.963], [5.616, 6.241, 18.284], [9.707, 2.816, 20.152], [2.817, 9.694, 23.835], [6.402, 7.9, 20.201], [2.814, 3.01, 22.31], [0.443, 0.24, 15.959], [6.314, 8.259, 22.315], [8.316, 8.886, 15.781], [4.565, 6.855, 21.829], [6.278, 2.547, 20.268], [9.816, 9.69, 23.84], [8.064, 9.377, 22.023], [2.814, 1.634, 23.782], [9.897, 7.765, 20.096], [0.742, 5.219, 18.698], [4.567, 0.344, 23.407], [1.452, 7.506, 15.914], [2.654, 4.074, 18.408], [2.815, 6.884, 23.785], [1.065, 9.377, 22.02], [1.068, 6.856, 21.828], [8.526, 5.245, 19.229], [1.065, 4.127, 22.017], [6.315, 3.011, 22.31], [8.066, 0.343, 23.408], [2.813, 4.442, 23.836], [8.063, 6.857, 21.829], [2.788, 8.204, 20.156], [4.564, 1.606, 21.826], [8.065, 5.594, 23.408], [1.067, 1.605, 21.824], [9.815, 3.01, 22.309], [3.177, 5.572, 17.005], [6.316, 4.438, 23.839], [2.8, 0.425, 19.664], [4.565, 5.594, 23.411], [8.066, 1.606, 21.825], [8.133, 7.089, 19.424], [1.066, 5.593, 23.408], [9.816, 6.881, 23.783], [0.859, 1.315, 19.678], [4.565, 4.128, 22.022], [0.927, 0.212, 17.936], [9.815, 8.26, 22.314], [2.244, 9.531, 16.148], [4.568, 9.38, 22.018], [9.815, 1.63, 23.778], [8.671, 4.13, 16.479], [2.816, 8.26, 22.313], [2.619, 9.583, 18.114], [1.066, 0.344, 23.406], [3.001, 2.912, 16.33], [4.549, 7.114, 19.706], [10.392, 8.7, 15.422], [6.314, 9.688, 23.844], [2.96, 7.237, 14.645], [9.816, 4.44, 23.837], [2.866, 2.929, 20.186], [4.499, 1.7, 19.678], [0.998, 2.794, 18.29], [1.244, 6.846, 19.702], [6.316, 1.628, 23.777], [8.066, 4.128, 22.02], [6.312, 6.879, 23.785], [8.788, 3.058, 13.027], [6.131, 4.376, 16.572], [6.494, 1.999, 16.105], [8.509, 7.408, 17.408], [4.414, 0.462, 17.439], [4.671, 2.032, 16.372], [1.582, 7.806, 17.946], [1.829, 0.267, 9.572], [7.281, 4.254, 13.625], [3.574, 6.034, 13.133], [4.4, 6.663, 9.83], [6.534, 9.309, 16.675], [9.01, 10.662, 16.241], [6.33, 0.176, 19.078], [0.934, 6.564, 11.348], [7.436, 6.249, 12.94], [0.489, 2.371, 15.521], [7.886, 9.149, 13.788], [8.979, 5.976, 16.204], [4.43, 2.986, 18.187], [6.603, 8.15, 10.548], [2.185, 2.903, 14.521], [5.018, 5.991, 16.331]]}, "run_times": ["melt and quench of 2 cells with the learned potential PET-MAD, 64 runs (167 atoms): 2,151 to 11,276 s each on 4 vCPUs (AMD EPYC, Intel Xeon).", "r²SCAN relaxation, 127 runs (167 atoms): 520 to 3,984 s each on 16 vCPUs (AMD EPYC, Intel Xeon).", "HSE06 single point, 4 runs (167 atoms): 663 to 1,108 s each on 16 vCPUs (AMD EPYC, Intel Xeon)."]}